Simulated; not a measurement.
{"formula": "PdZn5", "space_group": "Cmmm", "property": "optical response and colour of a metal", "method": {"name": "r²SCAN", "program": "dft", "known_error": "In our tests on 21 metals, its reflectance near 633 nm missed the measured one by 4 percentage points in the median, but by 19 to 28 in copper, TiN and AuAl₂, and in an earlier test by 38 in VN."}, "notes": ["The spectrum is that of independent particles, without local fields or spin–orbit coupling. The free electrons' damping isn't calculated, but taken as 0.1 eV. The transitions between bands are smeared by 0.1 eV, and their lifetimes, which would smooth peaks and dips, are left out.", "A reflectance is a flat surface's at normal incidence, and the colour is that of its mirror reflection in daylight. They and ε are means over polarisations. The film is free-standing and has that mean ε, and the sunlight is AM1.5G. The sphere is far smaller than the wavelength, and a value for a range is a mean over photon energy.", "The lowest plasmon is taken as the first energy at which ε₁ rises through zero with an ε₂ under 2, or under 5 if that zero is sharp. The strongest peak of energy loss can lie far higher. Over 8 eV ε₁ often grazes zero, so the plasmon can be many eV wide, and another zero could have counted. Its energy hasn't been tested against measurement."], "caution": "The crystal's structure or ground state is in some doubt; see the notes after the results.", "structure": {"cell": {"a": 3.804, "b": 11.564, "c": 3.787}, "sites": [["Pd", "2a", 0, 0, 0], ["Zn", "2c", 0.5, 0, 0.5], ["Zn", "4i", 0, 0.3335, 0], ["Zn", "4j", 0, 0.1681, 0.5]], "relaxed_in": "r²SCAN", "starting_structure": "a calculated one from the Alexandria database"}, "values": {"unscreened_plasma_energy_of_free_electrons_eV": 8.55, "least_unscreened_plasma_energy_over_polarisations_eV": 8.16, "polarisation_of_plasmon_and_onset": "none, as they are those of the mean ε", "lowest_plasmon_eV": 12.86, "interband_onset_eV": null, "reflectance_percent": {"450 nm": 66, "550 nm": 70, "633 nm": 72, "650 nm": 72}, "permittivity_at_633_nm": {"ε1": -16, "ε2": 19}, "interband_ε2": {"0.5 eV": 40, "0.75 eV": 19, "1 eV": 9.4, "1.25 eV": 17, "1.5 eV": 21, "2 eV": 18, "3 eV": 9.8, "5 eV": 5.8}, "plasmonic_quality_−ε1/ε2_at_633_nm": 0.84, "colour_CIELAB": {"L*": 87, "a*": 1, "b*": 3, "C*": 3}, "sunlight_absorbed_by_an_opaque_piece_percent": 23, "daylight_through_a_10_nm_film_percent": 23, "width_of_hyperbolic_range_eV": 0.0, "absorption_of_a_small_sphere_in_water_um2_per_um3": {"400 to 700 nm": 15, "700 to 1350 nm": 3.1}, "mean_interband_ε2_from_800_to_2500_nm": 19}, "ground_state": {"method": "r²SCAN", "program": "dft", "energy_above_hull_meV_per_atom": 33, "magnetic_order": "none"}, "notes_on_the_results": {"notes": ["The free electrons' plasma energy is 8.55 eV (9.0 along a, 8.2 along b and 8.5 along c). With the transitions between bands, the lowest plasmon lies at 12.86 eV, where the mean ε₁ rises through zero and ε₂, with the free electrons' part, is 1.2.", "Up to 8 eV, the mean ε₂ of the transitions between bands has a local peak of 21 at 1.5 eV. It is already over 1 at 0.3 eV, the lowest energy that is looked at, so no onset is given. A clear window, in which it stays under 1 just above the plasmon, is looked for only where the plasmon lies under 5 eV.", "At 633 nm, depending on the polarisation, it reflects 74% along a, 69% along b and 73% along c, a contrast of 4 points by the unrounded values.", "The absorption of a small sphere of it in water has no strong, clear peak between 0.5 and 5 eV, but rises to 86 μm² per μm³ by 5 eV. The sphere's plasmon needs ε₁ near −3.5 and a small ε₂.", "The remaining notes are on the crystal's structure and ground state.", "Another structure of this formula, one from Alexandria in space group P-62m, lies 9 meV per atom below the crystal."]}, "run_times": {"this_property": ["r²SCAN single point with independent-particle optics (6 atoms, 756 k-points, 378-point k-mesh for the optics, 72 bands, k·p interpolation between the k-points): 45 s on 4 vCPUs (AMD EPYC)."]}}